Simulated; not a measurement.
{"series": "Permittivity and gap: perovskite BaTiO₃ with n times 1 K for Ba and 1 Ta for Ti, with its cations in a quasi-random order, stress-free", "what_changes": "the share", "about": "These values are gathered from the members' own records, and the series may have further members that aren't given here. A pair of members is compared in the methods that have both. The methods disagree on it if two put it in opposite orders, each by more than any stated margin, and it's otherwise too close to tell if one is within that margin. Signs are counted likewise. A percentage is null where the mean size is within the margin. Agreement between methods doesn't show that they're right.", "quantities": [{"quantity": "1000 over the mean static permittivity", "methods_and_checks": [{"for": ["n = 0"], "about": "DFT in VASP at 0 K, in small ordered cells, from structures that the learned potential PET-MAD proposed. Each functional has its own relaxations. A ferroelectric cell's permittivity is that of one frozen domain. So a dopant or strain that makes it more polar can lower it here, and yet raise it at room temperature, by bringing the Curie point nearer. No such permittivity has a check against measurements. Of the checks against measurements that bear on such cells, r²SCAN+rVV10 passed 2 and missed 2, as the members' records say."}, {"for": ["n = 1 in 8 formula units, Ba₇KTi₇TaO₂₄", "n = 2 in 8 formula units, Ba₆K₂Ti₆Ta₂O₂₄", "n = 4 in 8 formula units, Ba₄K₄Ti₄Ta₄O₂₄"], "about": "DFT in VASP at 0 K, in small ordered cells, from structures that the learned potential PET-MAD proposed. Each functional has its own relaxations. A ferroelectric cell's permittivity is that of one frozen domain. So a dopant or strain that makes it more polar can lower it here, and yet raise it at room temperature, by bringing the Curie point nearer. No such permittivity has a check against measurements. Of the checks against measurements that bear on such cells, r²SCAN+rVV10 passed 2 and missed 3, as the members' records say. It missed the check of changes with doping and alloying. A doped cell is one arrangement in one shape of cell, either of which can decide the sign of a change."}], "members": [{"member": "n = 0", "note": "By formal charges, its ions' shifts give a polarisation in µC/cm² of 23.4 in r²SCAN+rVV10, 22.7 in PBEsol and 17.7 in the LDA. Its own record lists a doubt.", "r²SCAN+rVV10": 20.5, "PBEsol": 17.9, "LDA": 11.2}, {"member": "n = 1 in 8 formula units, Ba₇KTi₇TaO₂₄", "note": "By formal charges, its ions' shifts give a polarisation in µC/cm² of 20.5 in r²SCAN+rVV10, 20.3 in PBEsol and 16.5 in the LDA. Its own record lists a doubt.", "r²SCAN+rVV10": 19.3, "PBEsol": 18.1, "LDA": 14.4}, {"member": "n = 2 in 8 formula units, Ba₆K₂Ti₆Ta₂O₂₄", "note": "As the cell repeats, its added K and Ta atoms form endless rows of sites under 4 Å apart. By formal charges, its ions' shifts give a polarisation in µC/cm² of 18.5 in r²SCAN+rVV10, 18.6 in PBEsol and 15.8 in the LDA. Its own record lists a doubt.", "r²SCAN+rVV10": 16.7, "PBEsol": 15.9, "LDA": 15.5}, {"member": "n = 4 in 8 formula units, Ba₄K₄Ti₄Ta₄O₂₄", "note": "As the cell repeats, its added K and Ta atoms form an endless network of sites under 4 Å apart. By formal charges, its ions' shifts give a polarisation in µC/cm² of 12.1 in r²SCAN+rVV10, 12.3 in PBEsol and 10.2 in the LDA. Its own record lists a doubt.", "r²SCAN+rVV10": 12.5, "PBEsol": 11.2, "LDA": 11.7}], "agreement": {"margin": 0.4, "all methods": {"on_each_member's_sign": {"agree": 4, "disagree": 0}, "on_each_pair's_order": {"agree": 2, "disagree": 4}}, "PBEsol against r²SCAN+rVV10": {"on_each_member's_sign": {"agree": 4, "disagree": 0}, "on_each_pair's_order": {"agree": 5, "disagree": 0, "too_close_to_tell": 1}, "mean_difference": -1.48, "mean_absolute_difference_as_percent_of_the_mean_size": 8.6, "mean_absolute_difference_in_changes_between_members_as_percent_of_their_mean_size": 20.7}, "LDA against r²SCAN+rVV10": {"on_each_member's_sign": {"agree": 4, "disagree": 0}, "on_each_pair's_order": {"agree": 2, "disagree": 4}, "mean_difference": -4.05, "mean_absolute_difference_as_percent_of_the_mean_size": 23.5, "mean_absolute_difference_in_changes_between_members_as_percent_of_their_mean_size": 109.8}}}, {"quantity": "the permittivity between fields of ±1 MV/cm along the most polarisable axis", "methods_and_checks": [{"for": ["n = 0"], "about": "DFT in VASP at 0 K, in small ordered cells, from structures that the learned potential PET-MAD proposed. Each functional has its own relaxations. Of the checks against measurements that bear on such cells, r²SCAN+rVV10 passed none and missed 1, as the members' records say."}, {"for": ["n = 1 in 8 formula units, Ba₇KTi₇TaO₂₄", "n = 2 in 8 formula units, Ba₆K₂Ti₆Ta₂O₂₄", "n = 4 in 8 formula units, Ba₄K₄Ti₄Ta₄O₂₄"], "about": "DFT in VASP at 0 K, in small ordered cells, from structures that the learned potential PET-MAD proposed. Each functional has its own relaxations. Of the checks against measurements that bear on such cells, r²SCAN+rVV10 passed none and missed 1, as the members' records say. A doped cell is one arrangement in one shape of cell, either of which can decide the sign of a change."}], "members": [{"member": "n = 0", "note": "The field switches it in the LDA. Its own record lists a doubt.", "r²SCAN+rVV10": 53.4, "PBEsol": 66.4, "LDA": 259.0}, {"member": "n = 1 in 8 formula units, Ba₇KTi₇TaO₂₄", "note": "The field switches it in the LDA. Its own record lists a doubt.", "r²SCAN+rVV10": 56.1, "PBEsol": 62.0, "LDA": 235.0}, {"member": "n = 2 in 8 formula units, Ba₆K₂Ti₆Ta₂O₂₄", "note": "As the cell repeats, its added K and Ta atoms form endless rows of sites under 4 Å apart. The field switches it in the LDA. Its own record lists a doubt.", "r²SCAN+rVV10": 70.4, "PBEsol": 74.4, "LDA": 179.0}, {"member": "n = 4 in 8 formula units, Ba₄K₄Ti₄Ta₄O₂₄", "note": "As the cell repeats, its added K and Ta atoms form an endless network of sites under 4 Å apart. The field switches it in r²SCAN+rVV10. Its own record lists a doubt.", "r²SCAN+rVV10": 104.0, "PBEsol": 111.0, "LDA": 92.8}], "agreement": {"margin": 2.8, "all methods": {"on_each_member's_sign": {"agree": 4, "disagree": 0}, "on_each_pair's_order": {"agree": 0, "disagree": 5, "too_close_to_tell": 1}}, "PBEsol against r²SCAN+rVV10": {"on_each_member's_sign": {"agree": 4, "disagree": 0}, "on_each_pair's_order": {"agree": 5, "disagree": 0, "too_close_to_tell": 1}, "mean_difference": 7.48, "mean_absolute_difference_as_percent_of_the_mean_size": 10.5, "mean_absolute_difference_in_changes_between_members_as_percent_of_their_mean_size": 16.9}, "LDA against r²SCAN+rVV10": {"on_each_member's_sign": {"agree": 4, "disagree": 0}, "on_each_pair's_order": {"agree": 0, "disagree": 5, "too_close_to_tell": 1}, "mean_difference": 120.0, "mean_absolute_difference_as_percent_of_the_mean_size": 177.6, "mean_absolute_difference_in_changes_between_members_as_percent_of_their_mean_size": 433.9}}}, {"quantity": "the gap, in eV", "methods_and_checks": [{"for": ["n = 0"], "about": "DFT in VASP at 0 K, in small ordered cells, from structures that the learned potential PET-MAD proposed. Each functional has its own relaxations, but for the hybrids and any G₀W₀, which are on the r²SCAN+rVV10 structures. Of the checks against measurements that bear on such cells, HSE06 passed 1 and missed none, as the members' records say."}, {"for": ["n = 1 in 8 formula units, Ba₇KTi₇TaO₂₄", "n = 2 in 8 formula units, Ba₆K₂Ti₆Ta₂O₂₄", "n = 4 in 8 formula units, Ba₄K₄Ti₄Ta₄O₂₄"], "about": "DFT in VASP at 0 K, in small ordered cells, from structures that the learned potential PET-MAD proposed. Each functional has its own relaxations, but for the hybrids and any G₀W₀, which are on the r²SCAN+rVV10 structures. Of the checks against measurements that bear on such cells, HSE06 passed 1 and missed none, as the members' records say. A doped cell is one arrangement in one shape of cell, either of which can decide the sign of a change."}], "members": [{"member": "n = 0", "note": "Its own record lists a doubt.", "r²SCAN+rVV10": 2.75, "PBEsol": 2.32, "LDA": 2.13, "HSE06": 3.87, "dielectric-dependent hybrid": 3.88, "G₀W₀": 4.3}, {"member": "n = 1 in 8 formula units, Ba₇KTi₇TaO₂₄", "note": "Its own record lists a doubt.", "r²SCAN+rVV10": 2.63, "PBEsol": 2.22, "LDA": 2.08, "HSE06": 3.73, "dielectric-dependent hybrid": 3.78}, {"member": "n = 2 in 8 formula units, Ba₆K₂Ti₆Ta₂O₂₄", "note": "As the cell repeats, its added K and Ta atoms form endless rows of sites under 4 Å apart. Its own record lists a doubt.", "r²SCAN+rVV10": 2.6, "PBEsol": 2.2, "LDA": 2.07, "HSE06": 3.66, "dielectric-dependent hybrid": 3.76}, {"member": "n = 4 in 8 formula units, Ba₄K₄Ti₄Ta₄O₂₄", "note": "As the cell repeats, its added K and Ta atoms form an endless network of sites under 4 Å apart. Its own record lists a doubt.", "r²SCAN+rVV10": 2.43, "PBEsol": 2.0, "LDA": 1.9, "HSE06": 3.46, "dielectric-dependent hybrid": 3.6}], "agreement": {"margin": 0.02, "all methods": {"on_each_member's_sign": {"agree": 4, "disagree": 0}, "on_each_pair's_order": {"agree": 5, "disagree": 0, "too_close_to_tell": 1}}, "PBEsol against r²SCAN+rVV10": {"on_each_member's_sign": {"agree": 4, "disagree": 0}, "on_each_pair's_order": {"agree": 5, "disagree": 0, "too_close_to_tell": 1}, "mean_difference": -0.417, "mean_absolute_difference_as_percent_of_the_mean_size": 16.0, "mean_absolute_difference_in_changes_between_members_as_percent_of_their_mean_size": 11.1}, "LDA against r²SCAN+rVV10": {"on_each_member's_sign": {"agree": 4, "disagree": 0}, "on_each_pair's_order": {"agree": 5, "disagree": 0, "too_close_to_tell": 1}, "mean_difference": -0.558, "mean_absolute_difference_as_percent_of_the_mean_size": 21.4, "mean_absolute_difference_in_changes_between_members_as_percent_of_their_mean_size": 29.3}, "HSE06 against r²SCAN+rVV10": {"on_each_member's_sign": {"agree": 4, "disagree": 0}, "on_each_pair's_order": {"agree": 6, "disagree": 0}, "mean_difference": 1.08, "mean_absolute_difference_as_percent_of_the_mean_size": 41.4, "mean_absolute_difference_in_changes_between_members_as_percent_of_their_mean_size": 31.3}, "dielectric-dependent hybrid against r²SCAN+rVV10": {"on_each_member's_sign": {"agree": 4, "disagree": 0}, "on_each_pair's_order": {"agree": 5, "disagree": 0, "too_close_to_tell": 1}, "mean_difference": 1.15, "mean_absolute_difference_as_percent_of_the_mean_size": 44.3, "mean_absolute_difference_in_changes_between_members_as_percent_of_their_mean_size": 13.1}}}]}